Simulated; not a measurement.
{"formula": "LaRu4P12", "space_group": "Im-3", "property": "relaxed structure and ground state", "method": {"name": "LAK", "program": "VASP 6.6.1", "in_general": "The crystal is relaxed with density functional theory in VASP, a plane-wave PAW code, using LAK, a meta-GGA functional, with spin. DFT starts from a learned potential's guess (PET-MAD or PET-OMat) where that lies near the starting structure, and from the starting structure too where the guess goes far. A few collinear magnetic orders are tried wherever a moment survives, and the relaxation keeps the starting symmetry unless such an order lowers it. All this is at 0 K, for perfectly ordered crystals, without zero-point energy, spin–orbit coupling, a Hubbard U or long-range dispersion forces. VASP gives the energies, forces and stresses, and our own optimiser moves the atoms and the cell, with the stress corrected for the finite cutoff."}, "structure": {"cell": {"a": 8.145}, "sites": [["La", "2a", 0, 0, 0], ["Ru", "8c", 0.25, 0.25, 0.25], ["P", "24g", 0, 0.1413, 0.36]], "relaxed_in": "LAK", "starting_structure": "a calculated one from the Materials Project", "before_relaxation": {"space_group": "Im-3", "cell": {"a": 8.08}, "sites": [["La", "2a", 0, 0, 0], ["Ru", "8c", 0.25, 0.25, 0.25], ["P", "24g", 0, 0.1437, 0.3586]]}}, "values": {"volume_Å3_per_atom": 15.89, "density_g_per_cm3": 5.62, "formation_energy_eV_per_atom": -0.67, "band_gap_eV": 0.0, "magnetic_order": "none"}, "notes_on_the_results": {"notes": ["Relaxed LaRu₄P₁₂: space group Im-3, 17 atoms in the primitive cell, 15.89 Å³ per atom, 5.62 g/cm³", "Neighbours: La has 12 P at 3.15 Å and 8 Ru at 3.53 Å. Ru has 6 P at 2.39 Å and 2 La at 3.53 Å [RuP₆ octahedron, angles 82 to 98°]. P has 2 P at 2.28 and 2.30 Å, 2 Ru at 2.39 Å and 1 La at 3.15 Å.", "Formation energy: −0.670 eV per atom, from double hcp La (space group P6_3/mmc, antiferromagnetic in LAK, unlike the real metal), hcp Ru (space group P6_3/mmc) and black P (space group Cmce; measured enthalpies usually start from red P or else from white P, which lies higher).", "Magnetism: no moments survive from a start with parallel spins.", "Band gap (LAK): none, so it is a metal. The density of states at the Fermi level, averaged over about 0.1 eV, is 0.24 per eV per atom."]}, "run_times": {"this_calculation": ["VASP, LAK single point, 2 runs (17 atoms): 3.6 min (3×3×3 k-mesh, spin-polarised, light settings) and 6.7 min (6×6×6 k-mesh) on 4 vCPUs (AMD EPYC).", "The learned potential PET-OMat, finite-difference Hessian to precondition DFT's relaxation (17 atoms): 7 s on 4 vCPUs (AMD EPYC).", "VASP, LAK relaxation (17 atoms, 5×5×5 k-mesh, 4 steps): 4.9 min on 16 vCPUs (Intel Xeon).", "VASP, LAK single point with band energies (17 atoms, 6×6×6 k-mesh, bands at 35 k-points): 4.3 min on 16 vCPUs (Intel Xeon).", "Together these used 3.1 vCPU-hours."]}}